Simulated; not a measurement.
{"material": "amorphous Al₈₅Nb₁₅ oxide", "family": "optical oxide films and glasses", "design": {"base": "Al", "second": "Nb", "second_percent": 15, "third": null, "third_percent": 0, "fourth": null, "fourth_percent": 0}, "nominal_atomic_percent": {"Al": 32.08, "Nb": 5.66, "O": 62.26}, "method": "One cell of this glass, which learned potentials quenched from the melt and DFT then relaxed. One cell's values scatter about the glass's. Springs kept the hot anions from pairing. So fast a quench leaves more disorder than a real glass has, and the composition may really crystallise or unmix. VASP then calculated the cells in r²SCAN+rVV10 at one k-point, without spin. A cell counts as relaxed if no force is over 0.15 eV/Å. A learned potential proposes how the ions follow a strain or a field, and directions in which it slides are pinned. That can leave one cell's modulus a fifth too high. The moduli are Voigt's averages, an upper bound. Neighbours are counted within 1.32 times the cation's usual distance to its three nearest anions, and their means are over the cations. The mean bond length averages each kind of bond's median. The formation energy is from the elements' crystals and molecules, whose runs had their own cutoff and k-meshes, with no correction. The electrons' responses are plain r²SCAN's. The spectrum is of independent electrons on a finer mesh, with the empty bands raised by HSE06's shift. Tauc's line is fitted where α is 30,000 to 200,000 per cm, and no gap is given where it ends well below the cells' lowest transitions. The index is at 633 nm, from ε∞ in a finite field, with that spectrum's dispersion.", "check_against_measurements": {"summary": "Against measurements on dense films and bulk glasses of oxides and oxynitrides, this method's mean error, and its root-mean-square error in a change, were: density 1% low and 5% (45 cases); Young's modulus 18% low and 21% (29 cases); index 1% high and 3% (34 cases); dielectric constant κ 3% low and 37% (76 cases); Tauc gap 13% low and 23% (31 cases, and 1 with no value). Over amorphous materials of all sorts, they were 1% high and 2% for 50 bond lengths, and 1% high and 13% for 53 coordination numbers. No formation energy or thermal conductivity was compared.", "properties": {"density": {"bar": "met", "least_change_taken_as_resolved": "12%"}, "Young's modulus": {"bar": "missed, with an error in a change of 21% (23% among films), against a bar of 11% and 64% for predicting no change", "least_change_taken_as_resolved": "26%"}, "refractive index": {"bar": "missed, with an error in a change of 4.1% among films, against a bar of 3.5% and 19% for predicting no change", "least_change_taken_as_resolved": "7%"}, "dielectric constant κ": {"bar": "missed, with an error in a change of 37% (45% among films), against a bar of 15% and 90% for predicting no change", "least_change_taken_as_resolved": "57%"}, "Tauc gap": {"bar": "missed, with an error in a change of 23%, against a bar of 9% and 39% for predicting no change", "least_change_taken_as_resolved": "26%"}, "mean bond length": {"bar": "missed, with an error in a change of 2.7% among films, against a bar of 2% and 22% for predicting no change", "least_change_taken_as_resolved": "4%"}, "mean coordination number": {"bar": "missed, with an error in a change of 13% (15% among films), against a bar of 10% and 69% for predicting no change", "least_change_taken_as_resolved": "17%"}}}, "atoms_in_the_cell": {"Al": 33, "Nb": 5, "O": 62}, "density_g_per_cm3": 3.422, "youngs_modulus_gpa": 125.054, "mean_coordination": 4.816, "mean_bond_length_angstrom": 1.847, "formation_energy_ev_per_atom": -3.134, "static_dielectric_constant": 9.564, "refractive_index": 1.769, "tauc_gap_ev": 4.527, "bulk_modulus_gpa": 96.867, "shear_modulus_gpa": 48.665, "electronic_dielectric_constant": 3.053, "hse06_gap_between_levels_at_gamma_ev": 4.791, "failures": [], "structure_from_the_learned_potential": {"cubic_cell_side_angstrom": 10.476, "positions_angstrom": {"Al": [[6.525, 7.225, 5.507], [5.669, 2.583, 8.858], [4.927, 9.733, 10.425], [0.151, 7.556, 1.626], [8.433, 5.31, 4.485], [0.09, 4.902, 2.286], [0.459, 1.746, 5.498], [10.207, 3.329, 10.155], [3.423, 8.25, 2.045], [5.576, 4.85, 0.463], [10.071, 10.365, 3.145], [7.27, 10.386, 4.979], [7.093, 0.053, 9.347], [4.0, 6.611, 9.618], [6.993, 3.048, 6.036], [9.105, 2.544, 2.716], [7.001, 7.559, 9.862], [8.904, 2.295, 8.052], [1.964, 8.615, 10.05], [3.126, 1.469, 9.368], [8.322, 9.643, 1.096], [0.595, 6.13, 9.816], [5.141, 9.371, 3.856], [6.641, 7.031, 2.412], [0.698, 0.66, 8.482], [1.664, 6.396, 7.381], [2.48, 4.045, 0.697], [1.372, 7.173, 4.366], [6.152, 3.949, 3.165], [9.492, 8.482, 8.751], [6.652, 1.146, 2.12], [2.123, 9.812, 4.176], [2.693, 3.18, 7.143]], "Nb": [[10.311, 9.274, 6.067], [2.807, 3.996, 4.196], [8.7, 5.43, 7.574], [3.202, 1.166, 2.215], [4.778, 5.194, 6.775]], "O": [[2.187, 6.922, 9.097], [6.86, 1.403, 5.678], [1.196, 7.603, 6.18], [9.38, 5.779, 5.883], [10.057, 1.741, 9.395], [6.053, 3.761, 7.401], [4.426, 4.168, 3.3], [2.167, 5.627, 4.719], [1.936, 1.81, 8.036], [3.948, 2.914, 8.505], [3.788, 5.165, 0.28], [8.404, 6.974, 8.995], [6.153, 8.937, 5.328], [3.871, 8.244, 10.327], [1.891, 7.886, 1.263], [9.691, 8.984, 1.989], [5.004, 6.292, 5.331], [3.785, 10.46, 4.03], [4.515, 6.576, 7.945], [0.242, 6.552, 3.142], [0.074, 5.982, 8.1], [0.482, 8.837, 4.255], [0.192, 7.99, 10.04], [6.167, 9.009, 9.234], [8.847, 8.57, 6.997], [10.086, 1.656, 3.939], [8.552, 3.494, 6.73], [3.942, 9.917, 1.489], [9.34, 4.284, 3.446], [2.757, 2.259, 0.554], [10.192, 5.961, 0.866], [8.712, 0.733, 2.036], [1.517, 3.115, 5.739], [7.293, 2.703, 2.645], [7.479, 6.798, 4.009], [1.458, 0.054, 2.656], [6.054, 3.346, 10.355], [6.538, 10.341, 3.342], [7.268, 1.583, 8.524], [6.653, 0.087, 0.655], [9.95, 1.199, 6.951], [5.126, 7.933, 2.716], [8.958, 9.982, 4.763], [4.789, 0.763, 9.458], [2.048, 10.386, 9.676], [5.804, 6.346, 10.077], [3.984, 3.588, 5.807], [9.004, 4.006, 9.018], [2.714, 5.001, 7.314], [6.938, 4.258, 4.73], [7.419, 7.972, 1.109], [1.194, 4.368, 9.985], [2.781, 8.153, 3.741], [7.032, 6.177, 6.862], [1.358, 0.185, 5.59], [0.405, 9.455, 7.987], [4.952, 1.751, 2.193], [1.843, 4.461, 2.296], [2.433, 2.247, 3.483], [8.627, 9.706, 9.751], [10.023, 3.276, 1.383], [6.376, 5.31, 2.001]]}}, "structure_relaxed_by_dft": {"cubic_cell_side_angstrom": 10.443, "positions_angstrom": {"Al": [[6.503, 7.217, 5.493], [5.668, 2.582, 8.826], [4.908, 9.689, 10.404], [0.128, 7.526, 1.607], [8.411, 5.309, 4.469], [0.078, 4.884, 2.284], [0.459, 1.748, 5.484], [10.17, 3.314, 10.128], [3.419, 8.199, 2.01], [5.576, 4.82, 0.471], [10.037, 10.328, 3.13], [7.227, 10.362, 4.962], [7.038, 0.051, 9.307], [3.998, 6.573, 9.588], [6.972, 3.052, 6.022], [9.07, 2.534, 2.718], [6.977, 7.524, 9.826], [8.883, 2.279, 8.02], [1.952, 8.571, 10.02], [3.138, 1.459, 9.327], [8.284, 9.616, 1.086], [0.588, 6.102, 9.783], [5.105, 9.341, 3.844], [6.629, 7.015, 2.411], [0.71, 0.646, 8.46], [1.673, 6.379, 7.346], [2.473, 4.024, 0.693], [1.358, 7.158, 4.345], [6.13, 3.945, 3.17], [9.458, 8.46, 8.724], [6.633, 1.15, 2.108], [2.113, 9.78, 4.157], [2.705, 3.174, 7.127]], "Nb": [[10.262, 9.254, 6.041], [2.791, 3.986, 4.193], [8.679, 5.412, 7.549], [3.184, 1.165, 2.207], [4.784, 5.204, 6.744]], "O": [[2.187, 6.907, 9.068], [6.821, 1.409, 5.662], [1.188, 7.59, 6.153], [9.359, 5.772, 5.861], [10.042, 1.734, 9.36], [6.058, 3.759, 7.402], [4.407, 4.152, 3.287], [2.147, 5.618, 4.71], [1.953, 1.779, 7.99], [3.946, 2.91, 8.489], [3.785, 5.132, 0.281], [8.382, 6.947, 8.957], [6.118, 8.923, 5.322], [3.873, 8.184, 10.351], [1.869, 7.835, 1.261], [9.651, 8.959, 1.974], [4.977, 6.3, 5.293], [3.763, 0.006, 4.02], [4.518, 6.588, 7.915], [0.219, 6.533, 3.132], [0.084, 5.962, 8.068], [0.469, 8.82, 4.226], [0.183, 7.956, 10.011], [6.131, 8.959, 9.201], [8.806, 8.541, 6.978], [10.054, 1.646, 3.93], [8.55, 3.476, 6.691], [3.92, 9.886, 1.492], [9.311, 4.263, 3.446], [2.744, 2.247, 0.542], [10.134, 5.926, 0.856], [8.666, 0.739, 2.024], [1.511, 3.122, 5.735], [7.266, 2.698, 2.662], [7.469, 6.801, 4.002], [1.447, 0.051, 2.631], [6.055, 3.308, 10.346], [6.504, 10.309, 3.328], [7.252, 1.578, 8.494], [6.613, 0.075, 0.656], [9.918, 1.177, 6.922], [5.115, 7.906, 2.704], [8.914, 9.95, 4.74], [4.79, 0.744, 9.419], [2.059, 10.336, 9.649], [5.799, 6.296, 10.03], [3.993, 3.574, 5.79], [8.972, 3.99, 8.989], [2.729, 4.991, 7.304], [6.908, 4.274, 4.732], [7.396, 7.942, 1.1], [1.192, 4.348, 9.943], [2.776, 8.129, 3.715], [6.992, 6.148, 6.83], [1.35, 0.186, 5.565], [0.405, 9.416, 7.962], [4.933, 1.75, 2.181], [1.831, 4.456, 2.285], [2.396, 2.249, 3.466], [8.581, 9.676, 9.714], [9.997, 3.252, 1.386], [6.371, 5.298, 2.006]]}}, "run_times": ["melt and quench on the learned potential PET-MAD-S 1.6 (with VASP's single points, to correct its pressure), 6 runs (100 to 101 atoms): 5,483 to 7,530 s each on 4 vCPUs (AMD EPYC).", "r²SCAN+rVV10 relaxation in VASP, 6 runs (100 to 101 atoms): 255 to 521 s each on 16 vCPUs (AMD EPYC, Intel Xeon).", "r²SCAN response to a field in VASP, 4 runs (100 to 101 atoms): 921 to 1,484 s each on 16 vCPUs (AMD EPYC).", "r²SCAN+rVV10 force constants in VASP, 4 runs (100 to 101 atoms): 403 to 624 s each on 16 vCPUs (AMD EPYC, Intel Xeon).", "r²SCAN+rVV10 elastic constants in VASP, 6 runs (100 to 101 atoms): 590 to 914 s each on 16 vCPUs (AMD EPYC, Intel Xeon).", "HSE06 levels in VASP, 4 runs (100 to 101 atoms): 111 to 301 s each on 16 vCPUs (AMD EPYC, Intel Xeon).", "r²SCAN optical spectrum in VASP, 4 runs (100 to 101 atoms): 415 to 600 s each on 16 vCPUs (AMD EPYC, Intel Xeon)."]}